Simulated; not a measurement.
{"series": "Ions by the loss of CF3 from Ga(CF3)ₙ, in the gas", "what_changes": "the number of CF3 ligands, n", "about": "These values are gathered from the members' own records, and the series may have further members that aren't given here. A pair of members is compared in the methods that have both. The methods disagree on it if two put it in opposite orders, each by more than any stated margin, and it's otherwise too close to tell if one is within that margin. Signs are counted likewise. A percentage is null where the mean size is within the margin. Agreement between methods doesn't show that they're right.", "quantities": [{"quantity": "the threshold at 0 K of dissociative attachment, with the electron on what is lost, in eV", "methods_and_checks": ["A threshold is the least energy that an electron has to bring for the parts at rest, with no barrier or resonance calculated, and a negative one means that the step gives out energy. Single points in PySCF, in a triple-zeta basis with diffuse functions (quadruple zeta for CCSD(T)), on ωB97X-D3(BJ) structures, with a shared spin–orbit shift and, unless the value is vertical, zero-point energy. A member may never have been made. Each ion has the lowest form that any start reached. Other isomers weren't searched for, and may lie lower. Thresholds of attachment aren't checked against measurements."], "members": [{"member": "e⁻ + Ga(CF3) → Ga + CF3⁻", "ωB97M-V": 1.0, "PBE0-D3(BJ)": 1.13, "r²SCAN-D4": 1.08, "B2GP-PLYP-D3(BJ)": 1.1, "CCSD(T)": 1.04}, {"member": "e⁻ + Ga(CF3)2 → Ga(CF3) + CF3⁻", "ωB97M-V": -0.7, "PBE0-D3(BJ)": -0.38, "r²SCAN-D4": -0.3, "B2GP-PLYP-D3(BJ)": -0.57}, {"member": "e⁻ + Ga(CF3)3 → Ga(CF3)2 + CF3⁻", "ωB97M-V": 1.15, "PBE0-D3(BJ)": 1.27, "r²SCAN-D4": 1.19, "B2GP-PLYP-D3(BJ)": 1.25}], "agreement": {"margin": 0.05, "all methods": {"on_each_member's_sign": {"agree": 3, "disagree": 0}, "on_each_pair's_order": {"agree": 3, "disagree": 0}}, "PBE0-D3(BJ) against ωB97M-V": {"on_each_member's_sign": {"agree": 3, "disagree": 0}, "on_each_pair's_order": {"agree": 3, "disagree": 0}, "mean_difference": 0.19, "mean_absolute_difference_as_percent_of_the_mean_size": 20.0, "mean_absolute_difference_in_changes_between_members_as_percent_of_their_mean_size": 10.8}, "r²SCAN-D4 against ωB97M-V": {"on_each_member's_sign": {"agree": 3, "disagree": 0}, "on_each_pair's_order": {"agree": 3, "disagree": 0}, "mean_difference": 0.173, "mean_absolute_difference_as_percent_of_the_mean_size": 18.2, "mean_absolute_difference_in_changes_between_members_as_percent_of_their_mean_size": 19.5}, "B2GP-PLYP-D3(BJ) against ωB97M-V": {"on_each_member's_sign": {"agree": 3, "disagree": 0}, "on_each_pair's_order": {"agree": 3, "disagree": 0}, "mean_difference": 0.11, "mean_absolute_difference_as_percent_of_the_mean_size": 11.6, "mean_absolute_difference_in_changes_between_members_as_percent_of_their_mean_size": 1.6}}}, {"quantity": "the threshold at 0 K of dissociative ionisation, in eV", "methods_and_checks": ["A threshold is the least energy that an electron has to bring for the parts at rest, with no barrier or resonance calculated, and a negative one means that the step gives out energy. Single points in PySCF, in a triple-zeta basis with diffuse functions (quadruple zeta for CCSD(T)), on ωB97X-D3(BJ) structures, with a shared spin–orbit shift and, unless the value is vertical, zero-point energy. A member may never have been made. Each ion has the lowest form that any start reached. Other isomers weren't searched for, and may lie lower. The check that follows covers only the members that are marked as within it. On 16 measured thresholds of dissociative ionisation (of halomethanes, three hydrides and three carbonyls), ωB97M-V is off by a mean of 0.25 eV (2.1%), which passes the limit of 3% that was set beforehand, as do its trends."], "members": [{"member": "e⁻ + Ga(CF3) → Ga⁺ + CF3 + 2 e⁻", "ωB97M-V": 8.75, "PBE0-D3(BJ)": 8.67, "r²SCAN-D4": 8.74, "B2GP-PLYP-D3(BJ)": 8.7, "CCSD(T)": 8.78}, {"member": "e⁻ + Ga(CF3)2 → Ga(CF3)⁺ + CF3 + 2 e⁻", "ωB97M-V": 9.65, "PBE0-D3(BJ)": 9.47, "r²SCAN-D4": 9.57, "B2GP-PLYP-D3(BJ)": 9.58}, {"member": "e⁻ + Ga(CF3)3 → Ga(CF3)2⁺ + CF3 + 2 e⁻", "ωB97M-V": 10.96, "PBE0-D3(BJ)": 10.64, "r²SCAN-D4": 10.63, "B2GP-PLYP-D3(BJ)": 10.87}], "agreement": {"margin": 0.05, "all methods": {"on_each_member's_sign": {"agree": 3, "disagree": 0}, "on_each_pair's_order": {"agree": 3, "disagree": 0}}, "PBE0-D3(BJ) against ωB97M-V": {"on_each_member's_sign": {"agree": 3, "disagree": 0}, "on_each_pair's_order": {"agree": 3, "disagree": 0}, "mean_difference": -0.193, "mean_absolute_difference_as_percent_of_the_mean_size": 2.0, "mean_absolute_difference_in_changes_between_members_as_percent_of_their_mean_size": 10.9}, "r²SCAN-D4 against ωB97M-V": {"on_each_member's_sign": {"agree": 3, "disagree": 0}, "on_each_pair's_order": {"agree": 3, "disagree": 0}, "mean_difference": -0.14, "mean_absolute_difference_as_percent_of_the_mean_size": 1.4, "mean_absolute_difference_in_changes_between_members_as_percent_of_their_mean_size": 14.5}, "B2GP-PLYP-D3(BJ) against ωB97M-V": {"on_each_member's_sign": {"agree": 3, "disagree": 0}, "on_each_pair's_order": {"agree": 3, "disagree": 0}, "mean_difference": -0.07, "mean_absolute_difference_as_percent_of_the_mean_size": 0.7, "mean_absolute_difference_in_changes_between_members_as_percent_of_their_mean_size": 1.8}}}, {"quantity": "the threshold at 0 K of dissociative attachment, with the electron on what remains, in eV", "methods_and_checks": ["A threshold is the least energy that an electron has to bring for the parts at rest, with no barrier or resonance calculated, and a negative one means that the step gives out energy. Single points in PySCF, in a triple-zeta basis with diffuse functions (quadruple zeta for CCSD(T)), on ωB97X-D3(BJ) structures, with a shared spin–orbit shift and, unless the value is vertical, zero-point energy. A member may never have been made. Each ion has the lowest form that any start reached. Other isomers weren't searched for, and may lie lower. Thresholds of attachment aren't checked against measurements."], "members": [{"member": "e⁻ + Ga(CF3) → Ga⁻ + CF3", "note": "One determinant may give only part of the spin–orbit lowering of the free Ga⁻, so thresholds that produce it may be too high.", "ωB97M-V": 2.66, "PBE0-D3(BJ)": 2.3, "r²SCAN-D4": 2.16, "B2GP-PLYP-D3(BJ)": 2.58, "CCSD(T)": 2.55}, {"member": "e⁻ + Ga(CF3)2 → Ga(CF3)⁻ + CF3", "ωB97M-V": 0.56, "PBE0-D3(BJ)": 0.45, "r²SCAN-D4": 0.43, "B2GP-PLYP-D3(BJ)": 0.5}, {"member": "e⁻ + Ga(CF3)3 → Ga(CF3)2⁻ + CF3", "ωB97M-V": 0.13, "PBE0-D3(BJ)": 0.13, "r²SCAN-D4": 0.05, "B2GP-PLYP-D3(BJ)": 0.11}], "agreement": {"margin": 0.05, "all methods": {"on_each_member's_sign": {"agree": 2, "disagree": 0, "too_close_to_tell": 1}, "on_each_pair's_order": {"agree": 3, "disagree": 0}}, "PBE0-D3(BJ) against ωB97M-V": {"on_each_member's_sign": {"agree": 3, "disagree": 0}, "on_each_pair's_order": {"agree": 3, "disagree": 0}, "mean_difference": -0.157, "mean_absolute_difference_as_percent_of_the_mean_size": 14.0, "mean_absolute_difference_in_changes_between_members_as_percent_of_their_mean_size": 14.2}, "r²SCAN-D4 against ωB97M-V": {"on_each_member's_sign": {"agree": 2, "disagree": 0, "too_close_to_tell": 1}, "on_each_pair's_order": {"agree": 3, "disagree": 0}, "mean_difference": -0.237, "mean_absolute_difference_as_percent_of_the_mean_size": 21.2, "mean_absolute_difference_in_changes_between_members_as_percent_of_their_mean_size": 16.6}, "B2GP-PLYP-D3(BJ) against ωB97M-V": {"on_each_member's_sign": {"agree": 3, "disagree": 0}, "on_each_pair's_order": {"agree": 3, "disagree": 0}, "mean_difference": -0.0533, "mean_absolute_difference_as_percent_of_the_mean_size": 4.8, "mean_absolute_difference_in_changes_between_members_as_percent_of_their_mean_size": 2.4}}}]}